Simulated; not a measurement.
{"formula": "Mg3(PO4)2", "space_group": "P2_1/c", "property": "relaxed structure and formation energy", "method": {"name": "r²SCAN", "program": "dft", "known_error": "On oxides and halides in our tests, it missed measured formation enthalpies by 0.07 eV per atom and volumes by 1% on average. Its competing phases and elements may have used one too. Put on one zero, their energies agreed within 0.13 meV per atom in nine of ten, but about one magnetic run in fifty ended in another state."}, "notes": ["A learned potential took the relaxation's first steps, and DFT finished it. No distortion of lower symmetry was looked for, except any that an order of spins or orbitals brings, so the crystal may be unstable against one.", "The hull is built from a list of measured and predicted phases of these elements, in the same method. Most of those were relaxed by a learned potential and then loosely by DFT, which in a few left the potential's cell as it was.", "A label such as Mg1 counts that element's sites, in the structure's order.", "The formation energy is relative to hcp Mg, black P (measured enthalpies usually start from red P or else from white P, which lies higher) and O₂ molecules.", "The gap in r²SCAN is typically 20 to 30% too narrow, by our tests."], "values": {"formation_energy_eV_per_atom": -2.855, "energy_above_hull_meV_per_atom": 0, "cohesive_energy_eV_per_atom": 5.52, "band_gap_eV": 5.94, "gap_is_direct": false, "least_direct_gap_eV": 5.97, "density_g_per_cm3": 2.76, "volume_Å3_per_atom": 12.18, "magnetic_order": "none", "dimensions_of_bonding": 3, "is_polar": false, "nearest_neighbours_Å": {"P–O": 1.53, "Mg–O": 1.97}, "neighbours": {"Mg1": "6 O (2 at 2.03, 2 at 2.14 and 2 at 2.16 Å) [MgO₆ octahedron, angles 81 to 99°]", "Mg2": "5 O at 1.97 to 2.12 Å", "P": "4 O (1 at 1.53, 2 at 1.54 and 1 at 1.55 Å)", "O1, O2, O3 and O4": "1 P at 1.53 to 1.55 Å and 2 Mg at 1.97 to 2.16 Å"}, "shortest_distances_of_other_pairs_Å": {"Mg–Mg": 2.99}, "lowest_mixture_of_other_formulas": [{"formula": "Mg2P2O7", "space_group": "P2_1/c", "share_of_atoms": 0.846, "formation_energy_eV_per_atom": -2.772, "structure_is_from": "the Materials Project"}, {"formula": "MgO", "space_group": "Fm-3m", "share_of_atoms": 0.154, "formation_energy_eV_per_atom": -2.973, "structure_is_from": "the Materials Project"}], "energy_above_that_mixture_meV_per_atom": -52}, "measured": ["Measured at 296 K: a = 5.071 Å, b = 8.282 Å, c = 8.832 Å and β = 120.93° (Hong et al., Acta Crystallographica C, 2010; COD 2017953). The relaxed volume is 0.5% smaller. In the measured cell, the relaxed fractional coordinates put every atom within 0.03 Å of its measured place.", "The measured enthalpy of formation is −3.014 eV per atom, at 298 K, taken here to be of the form with space group P2_1/c (quoted by La Iglesia, Estudios Geológicos, 2009). Measured enthalpies take phosphorus as white or red, and white lies well above the black form that is calculated.", "The measured heat capacity is 16.39 J/(K·mol of atoms), at 298 K (quoted on the web site chemeo.com).", "The measured standard entropy is 14.55 J/(K·mol of atoms), at 298 K, by adiabatic calorimetry (quoted by Garcia-Curiel, thesis, 2013).", "A measured enthalpy of formation is usually for about 298 K, and from the elements in their standard states. It includes zero-point motion and the heat that the compound and its elements take up from 0 K, which a calculated formation energy leaves out.", "Measured: density 2.76 g/cm³ (farringtonite, calculated from X-ray cell).", "Measured: density 2.76 g/cm³ (farringtonite).", "Measured: formation enthalpy -3780 kJ/mol, or -3.014 eV/atom (powder, 298 K, tabulated thermochemical value).", "Measured: formation enthalpy -3780 kJ/mol (powder, 298 K, tabulated thermochemical value).", "Measured: formation enthalpy -3780.7 kJ/mol (farringtonite, 298 K).", "Measured: volume 12.24 Å³/atom (296 K, diffraction).", "Measured: volume 12.18 Å³/atom (diffraction).", "Measured: volume 10.99 Å³/atom (diffraction)."], "structure": {"cell": {"a": 5.085, "b": 8.208, "c": 8.847, "beta": 120.93}, "sites": [["Mg", "2a", 0, 0, 0], ["Mg", "4e", 0.0119, 0.1435, 0.6077], ["P", "4e", 0.3364, 0.6952, 0.3011], ["O", "4e", 0.1825, 0.6354, 0.7395], ["O", "4e", 0.1922, 0.5753, 0.145], ["O", "4e", 0.26, 0.6449, 0.4417], ["O", "4e", 0.3172, 0.1988, 0.1233]], "relaxed_in": "r²SCAN", "before_relaxation": {"source": "a measured one from the Crystallography Open Database", "space_group": "P2_1/c", "cell": {"a": 5.071, "b": 8.282, "c": 8.832, "beta": 120.93}, "sites": [["Mg", "2a", 0, 0, 0], ["Mg", "4e", 0.0175, 0.1432, 0.6095], ["P", "4e", 0.3359, 0.6946, 0.3004], ["O", "4e", 0.1878, 0.6371, 0.7408], ["O", "4e", 0.1914, 0.5759, 0.1455], ["O", "4e", 0.2599, 0.6446, 0.4411], ["O", "4e", 0.3226, 0.1995, 0.1262]]}}, "notes_on_the_results": {"notes": ["Through its 6 O, Mg1 shares edges with 2 Mg, and corners with 2 Mg (Mg–O–Mg 124°) and 6 P. Through its 5 O, Mg2 shares edges with 2 Mg and 1 P, and corners with 1 Mg (Mg–O–Mg 124°) and 3 P. Through its 4 O, P shares an edge with 1 Mg, and corners with 6 Mg.", "Another structure of this formula, one from the Materials Project in space group P2_1/c too, lies 1 meV per atom above the crystal, which counts as a tie, and its volume is about 10% smaller.", "The relaxed crystal is itself among the listed phases, one from the Materials Project, and the Materials Project or the COD lists a sample in its space group.", "No moments survive from a start with parallel spins.", "The band gap is indirect, from a point near k = (0, 0, 0.33) to Γ. At their nearest, the two edges' k-points lie 0.28 Å⁻¹ apart. The least direct gap lies at Γ. Here k is in the reciprocal axes of the conventional cell."]}, "run_times": {"relaxation_and_ground_state": ["r²SCAN single point, 2 runs (26 atoms): 8 s (36 k-points, spin-polarised) and 10 s (144 k-points) on 16 vCPUs (AMD EPYC).", "r²SCAN relaxation (26 atoms, 36 k-points, 5 steps): 9 s on 16 vCPUs (AMD EPYC).", "r²SCAN single point with band energies, 2 runs (26 atoms, 36 k-points): 9 s (bands at 31 k-points) and 14 s (bands at 95 k-points) on 16 vCPUs (AMD EPYC).", "Together these used 13 vCPU-minutes."]}}